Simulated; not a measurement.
{"formula": "Y8As3NSe4", "space_group": "R-3m", "property": "Bader charges", "method": {"name": "r²SCAN, with Bader's analysis of the density", "program": "our DFT code", "known_error": "In our tests on over 100 crystals, our DFT code's and VASP's mean charges of an element differed by 0.01 e in the median, and by about 0.3 e at most, in perchlorates, where our DFT code's match a calculation with all the electrons."}, "notes": ["Sites are numbered by element in the order of the structure's list, and are given only where an element's atoms differ by 0.05 e or more.", "A Bader charge is not an oxidation state: in a salt it's usually smaller, and in an alloy it also counts how the atoms share the space.", "Our own script averages the atoms' charges, and gives any maximum of the density on a bond between two like atoms of a non-metal or metalloid to those atoms.", "Electrons between the atoms, as in an electride, count as an atom's unless the density has a maximum there."], "values": {"mean_charges_e": {"Y": 1.77, "As": -1.98, "N": -2.08, "Se": -1.53}, "charges_of_unlike_sites_e": {"Se1": -1.45, "Se2": -1.55}, "mean_basin_volumes_Å3": {"Y": 15.6, "As": 31.9, "N": 20.4, "Se": 32.1}}, "structure": {"cell": {"a": 8.014, "c": 19.927}, "sites": [["Y", "6c", 0, 0, 0.246], ["Y", "18h", 0.154, 0.846, 0.5735], ["As", "9d", 0.5, 0, 0.5], ["N", "3b", 0, 0, 0.5], ["Se", "3a", 0, 0, 0], ["Se", "9e", 0.5, 0, 0]], "relaxed_in": "r²SCAN", "starting_structure": "a calculated one from the Alexandria database"}, "ground_state": {"method": "r²SCAN", "program": "our DFT code", "energy_above_hull_meV_per_atom": 73, "magnetic_order": "none"}, "run_times": {"this_property": ["Our DFT code, r²SCAN single point with Bader charges (16 atoms, 700 k-points): 39 s on 16 vCPUs (Intel Xeon)."]}}